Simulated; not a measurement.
{"formula": "YCo3C", "space_group": "Pm-3m", "property": "Bader charges", "method": {"name": "r²SCAN, with Bader's analysis of the density", "program": "our DFT code", "known_error": "In our tests on over 100 crystals, our DFT code's and VASP's mean charges of an element differed by 0.01 e in the median, and by about 0.3 e at most, in perchlorates, where our DFT code's match a calculation with all the electrons."}, "notes": ["A Bader charge is not an oxidation state: in a salt it's usually smaller, and in an alloy it also counts how the atoms share the space.", "Our own script averages the atoms' charges, and gives any maximum of the density on a bond between two like atoms of a non-metal or metalloid to those atoms.", "Electrons between the atoms, as in an electride, count as an atom's unless the density has a maximum there.", "The remaining notes are on the crystal's structure and ground state.", "r²SCAN puts the magnetic metals Cr, Fe and Co too low in energy beside many of their compounds, so one that has been made can seem unstable, most of all where that element is among its competing phases.", "r²SCAN can give a metal moments that are too large, or that the real one lacks, and can choose the wrong order."], "values": {"mean_charges_e": {"Y": 1.58, "Co": -0.06, "C": -1.38}, "mean_basin_volumes_Å3": {"Y": 13.2, "Co": 12.9, "C": 9.7}}, "structure": {"cell": {"a": 3.953}, "sites": [["Y", "1a", 0, 0, 0], ["Co", "3c", 0, 0.5, 0.5], ["C", "1b", 0.5, 0.5, 0.5]], "relaxed_in": "r²SCAN", "starting_structure": "a calculated one from the Alexandria database"}, "ground_state": {"method": "r²SCAN", "program": "our DFT code", "energy_above_hull_meV_per_atom": 192, "magnetic_order": "ferromagnetic"}, "run_times": {"this_property": ["Our DFT code, r²SCAN single point with Bader charges (5 atoms, 1,458 k-points, spin-polarised): 38 s on 4 vCPUs (Intel Xeon)."]}}